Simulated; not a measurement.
{"formula": "Ag2ZnF8", "space_group": "P2_1/c", "property": "refractive index and optical absorption", "method": {"name": "r²SCAN by independent particles, moved to HSE06's gap, without excitons, local fields, phonons or spin–orbit coupling", "program": "dft", "known_error": "In our tests on 54 crystals with direct gaps over 1.2 eV, it missed the refractive index measured below the gap by 3% on average, while Abbe numbers were about a quarter too high, and absorption near the edge was often only half the measured."}, "notes": ["If this gap lies between the filled and the empty d levels of Ag, excitations within that shell can absorb light far below it.", "The onsets share the error of HSE06's gap. In our one test on a compound with trivalent Cu, Ag or Au, the mixed-valent AgO, HSE06's gap was a few tenths of an eV narrower than the measured one, though it often overstates other metals' gaps between d levels.", "Coordinates of k are in the reciprocal axes of the conventional cell.", "The remaining notes are on the crystal's structure and ground state.", "In our tests on oxides and fluorides of Cu or Ag that is beyond divalent, the gap in r²SCAN was typically 45 to 65% narrower than HSE06's, which may itself be too wide."], "caution": "Some of these results are doubtful; see the notes after them.", "values": {"refractive_index_at_long_wavelengths": 1.85, "electronic_permittivity": 3.43, "refractive_index_at_589_nm": 1.95, "refractive_index_at_589_nm_by_polarisation": {"along b": 1.59, "at 33° from a": 2.08, "at 52° from c": 2.14}, "birefringence_at_long_wavelengths": 0.457, "birefringence_at_589_nm": 0.551, "abbe_number": 10, "onset_of_direct_absorption_at_1_per_μm_eV": 3.09, "onset_above_band_gap_eV": 0.16, "onset_of_direct_absorption_at_10_per_μm_eV": 3.44, "direct_absorption_at_589_nm_per_μm": 0, "efficiency_of_an_ideal_solar_cell_0.5_μm_thick_by_direct_absorption_percent": 3.8}, "structure": {"cell": {"a": 5.497, "b": 5.165, "c": 10.981, "beta": 108.86}, "sites": [["Ag", "4e", 0.359, 0.2246, 0.3254], ["Zn", "2a", 0, 0, 0], ["F", "4e", 0.0577, 0.1423, 0.1795], ["F", "4e", 0.1582, 0.1997, 0.4419], ["F", "4e", 0.3353, 0.6925, 0.5319], ["F", "4e", 0.4421, 0.7347, 0.2881]], "relaxed_in": "r²SCAN", "starting_structure": "a guess, made by putting other elements into another crystal's structure, and relaxing or resizing it with learned potentials"}, "ground_state": {"method": "r²SCAN", "program": "dft", "energy_above_hull_meV_per_atom": 0, "magnetic_order": "none"}, "notes_on_the_results": {"notes": ["Every transition is moved up by 1.58 eV, which makes the least direct gap 2.98 eV, as in HSE06. The band gap in HSE06 is 2.93 eV, and without phonons nothing is absorbed between the two.", "The transition across r²SCAN's least direct gap, at the zone-boundary point k = (0.5, 0.5, 0), is weak: its Kane energy 2|p|²/m is 0.03 eV, as a mean over polarisations. Several states lie at each end, and the Kane energy is summed over those at one end. The first transition at that point whose mean Kane energy is 1 eV or more lies 2.25 eV higher.", "Some polarisation reaches 1 per μm at 3.00 eV, and at 3.15 eV all of them do, a spread of 0.15 eV. The first polarisation lies along a and the last at 3° from c, 66° apart.", "Up to 10 eV, the mean ε₂, smoothed, has a peak of 4.4 at 5.3 eV.", "Sunlight (AM1.5G) offers 2.3 mA/cm² above the band gap of 2.93 eV, of which a film 500 nm thick on a mirror, with no reflection at its front, absorbs 1.6 by direct transitions. With only the radiative loss of a perfect absorber with that gap, a film's efficiency would be 3.8%. That is as uncertain as the absorption near the edge.", "The shift exceeds the gap that it corrects, so the strength of the absorption near the edge is uncertain.", "In hindsight, the test on AgO probably shows no error of HSE06's."]}, "run_times": {"this_property": ["HSE06 single point with band energies (22 atoms, 64 k-points, bands at 1 k-point): 58 s on 16 vCPUs (AMD EPYC).", "r²SCAN single point with independent-particle optics, 2 runs (22 atoms, 60 k-points): 29 s (1 k-point for the optics, 29 empty bands) and 14 min (65 empty bands) on 4 vCPUs (AMD EPYC).", "Together these used 72 vCPU-minutes."]}}